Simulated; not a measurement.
{"formula": "TiNbS4", "space_group": "P2/m", "property": "relaxed structure and formation energy", "method": {"name": "r²SCAN+rVV10", "program": "dft", "known_error": "On layered crystals in our tests, it missed measured formation enthalpies by 0.08 eV per atom and volumes by 1.9% on average. Its competing phases and elements may have used any of our builds. Put on one zero, their energies agreed within 0.13 meV per atom in nine of ten, but about one magnetic run in fifty ended in another state."}, "notes": ["A learned potential took the relaxation's first steps, and DFT finished it. No distortion of lower symmetry was looked for, except any that an order of spins or orbitals brings, so the crystal may be unstable against one.", "The hull is built from a list of measured and predicted phases of these elements, in the same method. Most of those were relaxed by a learned potential and then loosely by DFT, which in a few left the potential's cell as it was.", "In our tests the cohesive energies of 22 transition metals missed by 0.4 eV per atom on average, and a compound carries its elements' errors in proportion.", "The states at the Fermi level are averaged over about 0.1 eV.", "A label such as S1 counts that element's sites, in the structure's order.", "The formation energy is relative to ω-Ti (lower in r²SCAN+rVV10 than its usual form), bcc Nb and orthorhombic S₈."], "values": {"formation_energy_eV_per_atom": -1.339, "energy_above_hull_meV_per_atom": 33, "cohesive_energy_eV_per_atom": 5.34, "band_gap_eV": 0.0, "states_at_fermi_level_per_eV_per_atom": 0.38, "unenhanced_sommerfeld_coefficient_mJ_per_K2_per_mol_of_atoms": 0.89, "density_g_per_cm3": 3.74, "volume_Å3_per_atom": 19.88, "magnetic_order": "none", "dimensions_of_bonding": 2, "is_polar": false, "nearest_neighbours_Å": {"Ti–S": 2.43, "Nb–S": 2.46}, "neighbours": {"Ti": "6 S (4 at 2.43 and 2 at 2.44 Å) [TiS₆ octahedron, angles 87 to 93°]", "Nb": "6 S (2 at 2.46 and 4 at 2.47 Å) [NbS₆ octahedron, angles 86 to 94°]", "S1": "1 Ti at 2.44 Å and 2 Nb at 2.47 Å", "S2": "2 Ti at 2.43 Å and 1 Nb at 2.46 Å"}, "shortest_distances_of_other_pairs_Å": {"Ti–Ti": 3.38, "Nb–Nb": 3.38, "Ti–Nb": 3.39}, "lowest_mixture_of_other_formulas": [{"formula": "TiS2", "space_group": "P-3m1", "share_of_atoms": 0.417, "formation_energy_eV_per_atom": -1.515, "structure_is_from": "the Materials Project"}, {"formula": "TiNb4S8", "space_group": "P6_3/mmc", "share_of_atoms": 0.361, "formation_energy_eV_per_atom": -1.45, "structure_is_from": "the Materials Project"}, {"formula": "NbS3", "space_group": "P2_1/m", "share_of_atoms": 0.222, "formation_energy_eV_per_atom": -0.973, "structure_is_from": "the Materials Project"}], "energy_above_that_mixture_meV_per_atom": 33}, "structure": {"cell": {"a": 5.878, "b": 3.383, "c": 6.293, "beta": 107.57}, "sites": [["Ti", "1a", 0, 0, 0], ["Nb", "1e", 0.5, 0.5, 0], ["S", "2m", 0.248, 0, 0.752], ["S", "2n", 0.2415, 0.5, 0.2426]], "relaxed_in": "r²SCAN+rVV10", "before_relaxation": {"source": "a calculated one from the Alexandria database", "space_group": "P2/m", "cell": {"a": 5.88, "b": 3.395, "c": 6.916, "beta": 105.74}, "sites": [["Ti", "1a", 0, 0, 0], ["Nb", "1e", 0.5, 0.5, 0], ["S", "2m", 0.2564, 0, 0.7735], ["S", "2n", 0.2318, 0.5, 0.2209]]}}, "notes_on_the_results": {"notes": ["Through its 6 S, Ti shares edges with 2 Ti and 4 Nb. Through its 6 S, Nb shares edges with 4 Ti and 2 Nb.", "The strongest bonds, judged by their lengths, form layers, and the shortest contact between those is S–S at 3.60 Å.", "Another structure of this formula, one from the Materials Project in space group C2/m, lies 9 meV per atom below the crystal. That structure has a formation energy of −1.347 eV per atom and 19.3 Å³ per atom, and is listed with 6 atoms in its primitive cell. On its own mesh of k-points, that structure's gap is zero in r²SCAN+rVV10.", "No lower state came from starting with parallel or opposed spins."]}, "run_times": {"relaxation_and_ground_state": ["The learned potential PET-MAD, first guess at the structure, which DFT may not use (6 atoms): 15 s on 4 vCPUs (AMD EPYC).", "r²SCAN+rVV10 single point, 5 runs (6 atoms): from 7 s (72 k-points, spin-polarised) to 10 s (288 k-points, light settings) on 4 vCPUs (AMD EPYC), summing to 40 s.", "r²SCAN+rVV10 single point, 7 runs (spin-polarised, light settings): from 6 s (6 atoms, 280 k-points) to 9 s (12 atoms, 144 k-points) on 16 vCPUs (AMD EPYC), summing to 55 s.", "r²SCAN+rVV10 relaxation, 2 runs (6 atoms): 9 s (288 k-points, 8 steps) and 15 s (756 k-points, 6 steps) on 16 vCPUs (AMD EPYC).", "r²SCAN+rVV10 single point with band energies (6 atoms, 384 k-points, bands at 492 k-points): 8 s on 16 vCPUs (AMD EPYC).", "Together these used 27 vCPU-minutes."]}}